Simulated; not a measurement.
{"formula": "C12H23PSe", "space_group": "P-1", "property": "spin–orbit splittings at the band edges", "method": {"name": "r²SCAN with spin–orbit coupling", "program": "dft", "known_error": "In our tests on 11 semiconductors with no atom heavier than tellurium, r²SCAN's split-off energies were typically 5% under the measured ones (in Carrier and Wei, arXiv:cond-mat/0403409), while its gaps are usually too narrow, and its spin splittings have had only one test against measurement (Sakano et al., arXiv:1205.3005)."}, "notes": ["The bands, and so the gap, were made self-consistent with spin–orbit coupling, with no atom moved.", "The crystal has an inversion, which with time reversal keeps every level twofold, so no band's spins are split.", "Coordinates of k are in the reciprocal axes of the conventional cell.", "The remaining notes are on the crystal's structure and ground state.", "In a crystal of molecules, the gap in r²SCAN+rVV10 was typically 35 to 45% narrower than by G₀W₀ in our tests."], "structure": {"cell": {"a": 7.238, "b": 8.939, "c": 10.005, "alpha": 110.81, "beta": 93.54, "gamma": 91.53}, "sites": [["C", "2i", 0.0065, 0.2215, 0.0741], ["C", "2i", 0.0233, 0.2024, 0.2201], ["C", "2i", 0.11, 0.3478, 0.344], ["C", "2i", 0.1792, 0.2045, 0.9889], ["C", "2i", 0.1795, 0.794, 0.4099], ["C", "2i", 0.2221, 0.9634, 0.5164], ["C", "2i", 0.2285, 0.5939, 0.1619], ["C", "2i", 0.2513, 0.7684, 0.2637], ["C", "2i", 0.3175, 0.3876, 0.3462], ["C", "2i", 0.3719, 0.2611, 0.0677], ["C", "2i", 0.4348, 0.2398, 0.3156], ["C", "2i", 0.4462, 0.1558, 0.1517], ["H", "2i", 0.0537, 0.663, 0.9098], ["H", "2i", 0.0298, 0.452, 0.3504], ["H", "2i", 0.0297, 0.7656, 0.3952], ["H", "2i", 0.0933, 0.3271, 0.4443], ["H", "2i", 0.0986, 0.8674, 0.9951], ["H", "2i", 0.1175, 0.8161, 0.7523], ["H", "2i", 0.0949, 0.0942, 0.2149], ["H", "2i", 0.0864, 0.5465, 0.1577], ["H", "2i", 0.1573, 0.2646, 0.9114], ["H", "2i", 0.1595, 0.9836, 0.6176], ["H", "2i", 0.17, 0.0524, 0.4738], ["H", "2i", 0.1911, 0.0777, 0.9244], ["H", "2i", 0.1751, 0.8421, 0.2141], ["H", "2i", 0.2404, 0.7085, 0.4535], ["H", "2i", 0.2573, 0.5813, 0.0521], ["H", "2i", 0.3613, 0.4763, 0.4515], ["H", "2i", 0.3712, 0.9886, 0.5412], ["H", "2i", 0.3678, 0.0404, 0.112], ["H", "2i", 0.3768, 0.1591, 0.3643], ["H", "2i", 0.3978, 0.8087, 0.2762], ["H", "2i", 0.4099, 0.8693, 0.8705], ["H", "2i", 0.4257, 0.7218, 0.6337], ["H", "2i", 0.4659, 0.2626, 0.9867], ["P", "2i", 0.3886, 0.4618, 0.2072], ["Se", "2i", 0.3356, 0.4347, 0.7448]], "relaxed_in": "r²SCAN+rVV10", "starting_structure": "a measured one from the Crystallography Open Database"}, "values": {"r²SCAN_gap_without_the_coupling_eV": 4.27, "r²SCAN_gap_with_the_coupling_eV": 4.22, "valence_top_at": "zone-boundary point k = (0, 0.5, 0)", "conduction_bottom_at": "zone-boundary point k = (0, 0.5, 0)", "valence_spin_splitting_meV": 0, "valence_spin_splitting_coefficient_α_eV_Å": 0, "conduction_spin_splitting_meV": 0, "conduction_spin_splitting_coefficient_α_eV_Å": 0}, "ground_state": {"method": "r²SCAN+rVV10", "program": "dft", "energy_above_hull_meV_per_atom": 48, "magnetic_order": "none"}, "notes_on_the_results": {"notes": ["Without the coupling, the valence edge at the zone-boundary point k = (0.5, 0, 0) has three levels within 160 meV. With it, the second pair of levels there lies 82 meV lower than the first, and the third 256 meV lower. The closest fit to one threefold level has a split-off energy of 186 meV. That doesn't count as a value, since without the coupling another level lies only 12 meV beyond them, and may be among those pairs.", "Without the coupling, the conduction edge isn't a threefold level that lies clear of the other bands, so it gets no split-off energy."]}, "run_times": {"this_property": ["r²SCAN single point, 2 runs (74 atoms): 29 s (75 k-points) and 40 s (24 k-points) on 16 vCPUs (Intel Xeon).", "r²SCAN single point with band energies, 2 runs (74 atoms, 24 k-points): 15 s (bands at 29 k-points) and 48 s (bands at 78 k-points) on 16 vCPUs.", "r²SCAN+SOC single point with band energies (74 atoms, 24 k-points, with a search for the band edges over many further k-points): 39 s on 16 vCPUs (Intel Xeon).", "Together these used 46 vCPU-minutes."]}}